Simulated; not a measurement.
{"material": "amorphous SiO₂/largely crystalline HfO₂ with an oxide layer of 75% Mo and 25% Ge", "family": "dipole layers between amorphous silica and largely crystalline hafnia", "design": {"dopant": "Ge", "codopant": "Mo", "share": 75}, "added_cations_1e14_per_cm2": {"Ge": 1.81, "Mo": 5.44}, "method": "Learned potentials made this structure. NEP89 quenched the two films, and PET-MAD relaxed them, and then, with every mass set to 25 u, melted the middle of the stack at 5000 K, held it at 3200 K for 4.5 ps, cooled it to 1400 K in 9 ps and then to 100 K, and relaxed it. r²SCAN at 500 eV (PAW, Γ point, dipole correction) then relaxed it for up to 12 steps, towards 0.12 eV/Å. Atoms tagged 0 stayed where the potentials put them, and those tagged 2 moved as one body. The undoped stacks' and crystalline oxides' values were calculated beforehand in the DFT code, with the same PAW files. A threshold shift is the vacuum step of a blank, which is the same stack with a layer of HfO₂, less this stack's.", "check_against_measurements": "This method missed its check: for six elements, differences between mean shifts were 0.32 V off, where 0.25 was allowed and predicting no change gives 0.44. That supports a large change's direction, and not its size. The other quantities are unchecked. No measured shift was compared for Ge. No measured shift was compared for Mo.", "limits": "There is no silicon channel, gate metal or fixed charge, and the layer was put at the interface by hand. The potentials have no explicit long-range electrostatics. PET-MAD's energies favour large dipoles more than r²SCAN's do, so it probably exaggerates differences between layers. The slab's free faces can set its gap. The melt's height is fixed by an assumed volume for each oxide, which the added thickness mostly repeats.", "note": "This is one small glass. Its step scatters from glass to glass by 0.6 to 1.2 V, depending on the layer, so only the mean of many is a prediction. A state's shares are as the DFT code divides it among the atoms, and another division would give other shares.", "zero_of_the_shifts": "The blank only adds HfO₂ to HfO₂, which should shift nothing, yet its vacuum step lies 0.26 ± 0.05 V from that of the stack with no layer, for an unknown cause. So the zero of these shifts is unsure by about that much, and those from the blank were mostly more negative than the measured ones. This layer's mean shift is negative from the blank and positive from the stack with no layer, so the calculation doesn't show which way it moves a threshold.", "threshold_shift_of_all_cells_V": {"mean": -0.179, "standard_error": 0.084, "cells": 123, "mean_from_the_stack_with_no_layer": 0.086}, "r2SCAN": {"vacuum_step_hafnia_less_silica_eV": -0.971, "slab_gap_eV": 1.681, "highest_filled_state_shares": {"O": 0.94, "Si": 0.0, "Hf": 0.05, "Mo": 0.01, "Ge": 0.0}, "lowest_empty_state_shares": {"O": 0.38, "Si": 0.02, "Hf": 0.0, "Mo": 0.6, "Ge": 0.0}, "threshold_shift_V": -0.71, "largest_force_left_eV_per_angstrom": 0.111, "dopants": {"Ge": {"effective_coordination_number": 3.94, "oxygen_bond_angstrom": 1.741, "share_of_its_oxygens_on_Si": 0.5, "share_of_its_oxygens_on_Hf": 0.5}, "Mo": {"effective_coordination_number": 4.23, "oxygen_bond_angstrom": 1.806, "share_of_its_oxygens_on_Si": 0.32, "share_of_its_oxygens_on_Hf": 0.24}}, "Si_O_Si_bridges": 41, "oxygens_on_one_Si": 14, "O_O_bonds": 0}, "structure_from_the_learned_potentials": {"cell_angstrom": [10.5, 10.5, 31.0], "elements": "O O Si O O Si O Si Si O O O Si O O O O O O O O O O Si O O O O O Si Si O Si Si O O O O Si O O O O Si Si O Si Si Si O O Si Si O Si O O O Si O O O Si O Si O O Si O O O Si O O Hf O O O Hf O Hf O O O O O O Hf O O Hf O O O O O Hf O Hf O Hf O Hf O Hf Hf O Hf Hf Hf O Hf O O Hf O O Hf O Hf O Hf O O O O O O O O Hf Hf O Hf O O O O Hf O Hf O O O O O O O O Mo O O Ge O O O O Mo O O Mo O O O Mo O O Ge Mo O Mo O O O", "tags": "101110010000011110111100011001100101111000100010100000101101001000011010121221211211122112111121122211222212222121212122112212211112111222211212111111111111111111111111111111", "positions_angstrom": [[4.928, 6.733, 13.005], [4.267, 9.809, 8.975], [2.325, 1.174, 11.881], [8.52, 3.262, 13.634], [0.396, 0.131, 14.808], [1.011, 0.326, 6.928], [6.202, 9.382, 7.055], [7.618, 0.312, 12.234], [4.406, 6.244, 7.397], [1.91, 1.123, 5.826], [3.037, 5.492, 7.787], [6.726, 3.792, 5.367], [10.164, 8.204, 6.815], [1.098, 6.4, 10.18], [8.9, 0.434, 13.194], [5.063, 3.512, 13.811], [8.777, 4.005, 11.169], [7.624, 4.59, 7.785], [2.182, 8.927, 10.449], [6.256, 10.441, 13.037], [0.782, 1.358, 12.404], [2.54, 1.008, 10.292], [8.337, 10.475, 8.045], [10.288, 6.881, 9.357], [7.386, 8.302, 9.094], [1.936, 4.009, 9.574], [7.971, 9.643, 11.185], [5.408, 3.419, 7.649], [9.9, 5.67, 8.351], [1.945, 8.966, 12.062], [3.364, 6.341, 12.932], [10.489, 1.35, 7.633], [3.357, 1.663, 6.353], [1.682, 5.023, 10.822], [8.288, 2.269, 6.714], [3.28, 2.377, 12.307], [2.812, 10.26, 12.562], [7.594, 3.712, 16.585], [7.892, 8.141, 10.603], [9.252, 4.658, 5.863], [2.946, 2.609, 7.634], [0.332, 9.541, 6.202], [2.449, 7.649, 12.778], [2.288, 4.052, 7.963], [7.985, 3.82, 6.395], [8.599, 2.178, 9.349], [7.803, 2.886, 10.542], [4.647, 9.438, 7.434], [2.746, 10.117, 9.491], [0.233, 6.815, 6.18], [1.908, 10.267, 8.152], [6.268, 4.406, 8.638], [8.918, 1.454, 7.952], [4.84, 5.424, 6.031], [8.871, 3.025, 17.361], [10.433, 8.205, 8.429], [3.048, 5.375, 11.666], [6.491, 3.726, 10.062], [7.622, 9.087, 7.709], [9.252, 7.276, 10.529], [4.16, 0.255, 6.581], [5.475, 5.844, 8.605], [10.485, 0.182, 13.258], [4.175, 7.852, 7.187], [10.364, 5.351, 6.819], [8.543, 8.26, 6.656], [1.026, 4.237, 6.962], [3.677, 2.704, 13.833], [3.986, 1.281, 14.62], [4.233, 2.712, 5.437], [7.314, 1.731, 11.534], [5.255, 3.833, 6.052], [7.106, 8.063, 14.256], [6.883, 0.766, 25.572], [7.067, 2.494, 21.531], [6.886, 4.266, 25.582], [1.632, 0.764, 25.573], [5.772, 0.754, 21.929], [2.928, 9.506, 25.204], [0.117, 2.466, 20.077], [7.074, 6.087, 21.452], [9.654, 2.514, 23.813], [8.346, 6.148, 19.883], [9.61, 4.255, 18.07], [8.588, 5.994, 13.094], [9.325, 7.766, 25.625], [6.932, 6.012, 23.621], [4.282, 4.096, 20.531], [8.411, 1.971, 18.506], [6.928, 9.516, 23.615], [1.854, 5.854, 21.419], [2.024, 6.848, 18.089], [3.449, 9.876, 20.662], [5.813, 7.858, 21.979], [6.932, 2.522, 23.619], [3.067, 7.564, 21.285], [9.707, 4.473, 20.008], [1.68, 6.01, 23.621], [2.93, 2.51, 25.207], [6.884, 7.767, 25.574], [7.239, 9.568, 21.465], [0.383, 6.072, 20.04], [8.18, 9.512, 25.199], [4.4, 9.508, 23.813], [0.266, 0.764, 24.099], [8.181, 2.512, 25.203], [5.394, 6.191, 20.182], [8.18, 6.013, 25.206], [2.929, 6.008, 25.208], [0.265, 7.763, 24.1], [4.074, 7.76, 25.631], [4.682, 0.821, 19.975], [4.078, 4.258, 25.633], [5.772, 2.614, 19.983], [5.514, 7.76, 24.103], [2.081, 9.209, 16.743], [4.403, 6.01, 23.82], [9.606, 0.634, 19.488], [1.632, 7.76, 25.576], [0.269, 4.263, 24.103], [8.31, 0.941, 21.285], [1.725, 9.394, 21.512], [9.325, 0.76, 25.624], [9.652, 9.514, 23.808], [5.755, 4.322, 21.996], [4.073, 0.755, 25.626], [1.683, 2.52, 23.62], [3.004, 4.174, 22.058], [0.443, 4.29, 21.909], [3.231, 2.226, 20.381], [3.43, 0.134, 16.508], [5.519, 4.262, 24.107], [8.201, 4.136, 21.346], [1.578, 2.581, 21.497], [10.004, 7.832, 18.034], [4.405, 2.513, 23.82], [1.678, 9.511, 23.617], [9.328, 4.261, 25.627], [5.514, 0.76, 24.101], [5.812, 9.418, 19.985], [9.66, 7.787, 20.169], [1.636, 4.263, 25.581], [8.301, 7.814, 21.756], [9.653, 6.013, 23.817], [2.013, 1.512, 16.548], [5.057, 9.741, 15.604], [1.756, 4.49, 16.85], [10.298, 0.169, 17.686], [8.441, 9.442, 19.782], [1.028, 7.749, 17.117], [0.917, 0.734, 22.011], [10.489, 4.598, 14.532], [5.634, 0.459, 14.564], [3.073, 5.788, 14.425], [2.884, 5.206, 19.819], [6.587, 5.387, 14.669], [4.152, 7.991, 18.624], [1.613, 4.909, 15.248], [4.388, 0.654, 18.076], [9.756, 2.39, 16.151], [6.74, 6.717, 13.364], [2.378, 3.351, 14.513], [0.547, 7.723, 21.948], [0.408, 9.281, 12.509], [6.196, 3.661, 15.408], [4.92, 3.811, 16.476], [0.47, 9.5, 20.018], [0.365, 1.054, 16.32], [9.454, 4.448, 12.876], [6.928, 7.268, 11.563], [4.588, 7.942, 20.238], [0.891, 6.749, 15.607], [0.672, 4.454, 11.969], [6.57, 1.802, 15.208]]}, "structure_after_r2SCAN": {"cell_angstrom": [10.5, 10.5, 31.0], "elements": "O O Si O O Si O Si Si O O O Si O O O O O O O O O O Si O O O O O Si Si O Si Si O O O O Si O O O O Si Si O Si Si Si O O Si Si O Si O O O Si O O O Si O Si O O Si O O O Si O O Hf O O O Hf O Hf O O O O O O Hf O O Hf O O O O O Hf O Hf O Hf O Hf O Hf Hf O Hf Hf Hf O Hf O O Hf O O Hf O Hf O Hf O O O O O O O O Hf Hf O Hf O O O O Hf O Hf O O O O O O O O Mo O O Ge O O O O Mo O O Mo O O O Mo O O Ge Mo O Mo O O O", "tags": "101110010000011110111100011001100101111000100010100000101101001000011010121221211211122112111121122211222212222121212122112212211112111222211212111111111111111111111111111111", "positions_angstrom": [[5.065, 6.543, 13.023], [4.267, 9.809, 8.975], [2.613, 1.177, 11.94], [8.555, 3.326, 13.705], [0.489, 0.221, 14.946], [1.011, 0.326, 6.928], [6.202, 9.382, 7.055], [7.81, 0.345, 12.267], [4.406, 6.244, 7.397], [1.91, 1.123, 5.826], [3.037, 5.492, 7.787], [6.726, 3.792, 5.367], [10.164, 8.204, 6.815], [1.118, 6.404, 10.16], [9.166, 0.551, 13.098], [5.36, 3.464, 14.002], [8.806, 3.984, 11.215], [7.624, 4.59, 7.785], [2.176, 8.981, 10.462], [6.552, 10.455, 13.211], [1.114, 1.401, 12.563], [2.662, 1.044, 10.327], [8.337, 10.475, 8.045], [10.288, 6.881, 9.357], [7.386, 8.302, 9.094], [1.949, 3.999, 9.566], [8.072, 9.663, 11.198], [5.408, 3.419, 7.649], [9.9, 5.67, 8.351], [2.118, 8.99, 12.092], [3.471, 6.283, 12.903], [10.489, 1.35, 7.633], [3.357, 1.663, 6.353], [1.714, 5.031, 10.799], [8.288, 2.269, 6.714], [3.656, 2.301, 12.389], [3.089, 10.225, 12.532], [7.969, 3.751, 16.741], [7.922, 8.168, 10.609], [9.252, 4.658, 5.863], [2.946, 2.609, 7.634], [0.332, 9.541, 6.202], [2.66, 7.648, 12.727], [2.288, 4.052, 7.963], [7.985, 3.82, 6.395], [8.599, 2.178, 9.349], [7.824, 2.889, 10.556], [4.647, 9.438, 7.434], [2.758, 10.152, 9.497], [0.233, 6.815, 6.18], [1.908, 10.267, 8.152], [6.268, 4.406, 8.638], [8.918, 1.454, 7.952], [4.84, 5.424, 6.031], [9.272, 3.145, 17.582], [10.433, 8.205, 8.429], [3.098, 5.351, 11.629], [6.518, 3.733, 10.065], [7.622, 9.087, 7.709], [9.27, 7.285, 10.529], [4.16, 0.255, 6.581], [5.475, 5.844, 8.605], [10.726, 0.263, 13.366], [4.175, 7.852, 7.187], [10.364, 5.351, 6.819], [8.543, 8.26, 6.656], [1.026, 4.237, 6.962], [3.994, 2.632, 13.939], [4.305, 1.214, 14.737], [4.233, 2.712, 5.437], [7.372, 1.729, 11.56], [5.255, 3.833, 6.052], [7.138, 8.057, 14.299], [7.509, 0.966, 25.822], [7.647, 2.666, 21.765], [7.512, 4.466, 25.832], [2.258, 0.964, 25.822], [6.372, 0.944, 22.17], [3.554, 9.707, 25.453], [0.683, 2.653, 20.283], [7.688, 6.303, 21.697], [10.28, 2.714, 24.063], [8.983, 6.35, 20.153], [9.948, 4.401, 18.307], [8.741, 6.033, 13.084], [9.951, 7.966, 25.874], [7.558, 6.213, 23.87], [4.854, 4.251, 20.809], [8.887, 2.062, 18.722], [7.554, 9.716, 23.865], [2.468, 6.075, 21.671], [2.615, 6.68, 18.015], [4.039, 10.132, 20.999], [6.414, 8.066, 22.237], [7.558, 2.723, 23.868], [3.693, 7.803, 21.637], [10.285, 4.658, 20.231], [2.306, 6.21, 23.87], [3.556, 2.71, 25.456], [7.51, 7.967, 25.824], [7.807, 9.745, 21.707], [1.025, 6.23, 20.254], [8.806, 9.713, 25.449], [5.026, 9.709, 24.063], [0.892, 0.964, 24.349], [8.807, 2.712, 25.453], [6.107, 6.515, 20.338], [8.806, 6.213, 25.455], [3.555, 6.208, 25.458], [0.891, 7.963, 24.349], [4.7, 7.96, 25.88], [5.226, 0.996, 20.178], [4.704, 4.458, 25.882], [6.343, 2.771, 20.215], [6.14, 7.96, 24.352], [2.501, 9.13, 16.774], [5.029, 6.211, 24.07], [10.159, 0.79, 19.713], [2.258, 7.96, 25.825], [0.895, 4.464, 24.353], [8.891, 1.127, 21.501], [2.319, 9.606, 21.774], [9.951, 0.961, 25.874], [10.278, 9.714, 24.057], [6.339, 4.545, 22.214], [4.699, 0.955, 25.876], [2.309, 2.72, 23.869], [3.556, 4.359, 22.287], [1.031, 4.487, 22.141], [3.793, 2.431, 20.622], [3.814, 0.119, 16.743], [6.145, 4.463, 24.356], [8.786, 4.306, 21.556], [2.131, 2.766, 21.737], [10.655, 7.89, 18.285], [5.031, 2.713, 24.069], [2.304, 9.711, 23.866], [9.954, 4.461, 25.876], [6.14, 0.961, 24.35], [6.371, 9.593, 20.205], [10.288, 7.97, 20.438], [2.262, 4.463, 25.831], [8.914, 8.009, 22.017], [10.279, 6.213, 24.066], [2.392, 1.468, 16.574], [5.479, 9.791, 15.875], [1.945, 4.373, 16.854], [10.766, 0.265, 17.893], [9.028, 9.594, 20.035], [1.527, 7.638, 17.203], [1.477, 0.934, 22.259], [10.651, 4.534, 14.484], [5.975, 0.469, 14.753], [3.151, 5.765, 14.393], [3.641, 5.58, 20.118], [6.849, 5.392, 14.738], [4.509, 8.268, 18.931], [1.772, 4.806, 15.256], [4.693, 0.746, 18.332], [10.187, 2.524, 16.383], [6.858, 6.691, 13.407], [2.654, 3.299, 14.537], [1.155, 7.908, 22.178], [0.639, 9.332, 12.675], [6.559, 3.67, 15.568], [5.3, 3.848, 16.649], [1.071, 9.703, 20.259], [0.709, 1.108, 16.464], [9.536, 4.451, 12.898], [6.998, 7.3, 11.609], [5.15, 8.123, 20.478], [1.111, 6.637, 15.729], [0.714, 4.444, 11.931], [6.895, 1.81, 15.402]]}, "run_times": ["melt and quench of 2 cells with the learned potential PET-MAD, 64 runs (174 atoms): 3,781 to 7,024 s each on 4 vCPUs (AMD EPYC, Intel Xeon).", "r²SCAN relaxation, 128 runs (174 atoms): 132 to 1,080 s each on 16 vCPUs (AMD EPYC, Intel Xeon).", "HSE06 single point, 3 runs (174 atoms): 662 to 1,084 s each on 16 vCPUs (AMD EPYC, Intel Xeon)."]}